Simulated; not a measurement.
{"formula": "Mg5Pd4Al4", "space_group": "I4/m", "property": "plasma frequency and Fermi velocity", "method": {"name": "r²SCAN", "program": "The DFT code and BoltzTraP2 26.3.1", "known_error": "In our tests on 28 metals, its plasma frequencies missed the measured ones by 13% in the median and were mostly too high, most of all in the magnets Fe and FeSn, at 1.7 and 2.6 times the measured."}, "notes": ["BoltzTraP2 interpolated the bands from 1076 irreducible k-points. The sums over the Fermi surface are at 300 K, without spin–orbit coupling. The plasma frequency is Drude's, unscreened. All electrons are taken to have one mean free path λ, which isn't calculated. Correlations that make electrons heavier are left out."], "values": {"plasma_frequency_eV": 4.31, "rms_fermi_velocity_1e5_m_per_s": 7.44, "resistivity_times_mean_free_path_1e-16_ohm_m2": 20.8, "lowest_plasma_frequency_eV": 3.6, "highest_plasma_frequency_eV": 5.46, "resistivity_times_mean_free_path_along_best_axis_1e-16_ohm_m2": 13.6, "resistivity_times_mean_free_path_along_worst_axis_1e-16_ohm_m2": 28.4}, "structure": {"cell": {"a": 10.678, "c": 3.927}, "sites": [["Mg", "2a", 0, 0, 0], ["Mg", "8h", 0.2978, 0.3625, 0], ["Pd", "8h", 0.0463, 0.2444, 0], ["Al", "8h", 0.1107, 0.5778, 0]], "relaxed_in": "r²SCAN", "starting_structure": "a calculated one from the Alexandria database"}, "ground_state": {"method": "r²SCAN", "program": "dft", "energy_above_hull_meV_per_atom": 62, "magnetic_order": "none"}, "notes_on_the_results": {"notes": ["The plasma frequency is 3.60 eV in the ab plane and 5.46 along c, with a root mean square of 4.31. On their own k-mesh, these sums have 0.22 states per eV and atom at the Fermi level.", "The resistivity times λ is 28.4 × 10⁻¹⁶ Ω m² in the ab plane and 13.6 along c, with a harmonic mean of 20.8."]}, "run_times": {"this_property": ["r²SCAN single point with band energies, 7 runs (13 atoms, 192 k-points): from 8 s (bands at 53 k-points) to 41 s (bands at 1,076 k-points) on 16 vCPUs (AMD EPYC), summing to 1.9 min.", "BoltzTraP2, band interpolation and Boltzmann transport, 4 runs (13 atoms): from 12 s (6 bands, 53 irreducible k-points) to 26 s (7 bands, 1,076 irreducible k-points) on 4 vCPUs (AMD EPYC), summing to 70 s.", "Together these used 35 vCPU-minutes."]}}